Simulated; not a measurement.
{"material": "amorphous SiO₂/largely crystalline HfO₂ with an oxide layer of Y, at 10.9×10¹⁴ cations/cm²", "family": "thinner and thicker dipole layers between amorphous silica and largely crystalline hafnia", "design": {"dopant": "Y", "codopant": null, "share": 50, "cations": 12}, "added_cations_1e14_per_cm2": {"Y": 10.88}, "method": "Learned potentials made this structure. NEP89 quenched the two films, and PET-MAD relaxed them, and then, with every mass set to 25 u, melted the middle of the stack at 5000 K, held it at 3200 K for 4.5 ps, cooled it to 1400 K in 9 ps and then to 100 K, and relaxed it. r²SCAN at 500 eV (PAW, Γ point, dipole correction) then relaxed it for up to 12 steps, towards 0.12 eV/Å. Atoms tagged 0 stayed where the potentials put them, and those tagged 2 moved as one body. The undoped stacks' and crystalline oxides' values were calculated beforehand in the DFT code, with the same PAW files. A threshold shift is the vacuum step of a blank, which is the same stack with a layer of HfO₂, less this stack's. The blank's layer has as many cations as this one. What HSE06 adds to the blank is taken from a blank with eight. No cell was tested for whether bonds still join the silica to the hafnia.", "check_against_measurements": "At this dose the method failed its check. With La, Al and Y, mean shifts from the blank were 0.37 V off, where predicting no shift gives 0.29, though the three came out in the measured order. From the stack with no layer, which wasn't the check's zero, they were 0.20 V off. The measured values were interpolated or scaled from other doses, and the other elements and quantities are unchecked at this one. Measured with Y alone, in other stacks: −0.14 V for 0.1 nm of its oxide, and −0.22 V for 0.7 nm (Zheng et al., IEEE Transactions on Electron Devices, 2022).", "limits": "There is no silicon channel, gate metal or fixed charge, and the layer was put at the interface by hand. The potentials have no explicit long-range electrostatics. PET-MAD's energies favour large dipoles more than r²SCAN's do, so it probably exaggerates differences between layers. The slab's free faces can set its gap. The melt's height is fixed by an assumed volume for each oxide, which the added thickness mostly repeats.", "note": "This is one small glass. Its step scatters from glass to glass by 0.6 to 1.2 V, depending on the layer, so only the mean of many is a prediction. A state's shares are as the DFT code divides it among the atoms, and another division would give other shares.", "zero_of_the_shifts": "The blank only adds HfO₂ to HfO₂, which should shift nothing, yet its vacuum step lies 0.41 ± 0.05 V from that of the stack with no layer, for an unknown cause. So the zero of these shifts is unsure by about that much, and those from the blank were mostly more negative than the measured ones.", "threshold_shift_of_all_cells_V": {"mean": -0.667, "standard_error": 0.079, "cells": 128, "mean_from_the_stack_with_no_layer": -0.257}, "r2SCAN": {"vacuum_step_hafnia_less_silica_eV": -1.004, "slab_gap_eV": 3.881, "highest_filled_state_shares": {"O": 0.95, "Si": 0.02, "Hf": 0.0, "Y": 0.03}, "lowest_empty_state_shares": {"O": 0.38, "Si": 0.0, "Hf": 0.6, "Y": 0.02}, "threshold_shift_V": 0.443, "largest_force_left_eV_per_angstrom": 0.094, "dopants": {"Y": {"effective_coordination_number": 5.48, "oxygen_bond_angstrom": 2.265, "share_of_its_oxygens_on_Si": 0.4, "share_of_its_oxygens_on_Hf": 0.56}}, "Si_O_Si_bridges": 40, "oxygens_on_one_Si": 16, "O_O_bonds": 0}, "structure_from_the_learned_potentials": {"cell_angstrom": [10.5, 10.5, 31.0], "elements": "O O Si Si Si O O O Si O O Si O O Si O Si O Si Si O O O O O Si O Si O O O O Si O Si Si O O Si O O O O Si O O O O O O Si O O Si O O O O O O Si O Si O Si Si O O O Si Si O O O O O O O Hf O O Hf O Hf O Hf Hf O Hf O Hf Hf O O Hf O O O Hf O O O O O O Hf O O Hf O O Hf O O Hf O Hf O Hf O Hf Hf Hf O Hf O Hf O O O Hf O O O O O O O O O Hf O O Hf Y Y O Y Y O Y O Y O O O O O O O O O Y Y O Y Y O O O Y O O Y", "tags": "111000111001100110111010000111100000001000100111101011110011111010111000221111211121221112211211222122211221112111112111122122111212121122111112111111111111111111111111111111", "positions_angstrom": [[0.258, 0.747, 10.153], [8.761, 10.171, 11.291], [0.992, 7.312, 11.233], [5.177, 0.056, 7.14], [10.236, 8.836, 7.526], [8.065, 0.122, 8.839], [4.299, 9.716, 13.82], [9.926, 10.432, 15.658], [4.732, 5.006, 16.592], [1.141, 4.42, 7.919], [4.697, 5.555, 5.959], [9.785, 3.233, 11.165], [7.833, 1.233, 13.231], [2.021, 5.082, 5.555], [1.091, 3.98, 6.353], [1.64, 8.731, 11.288], [1.138, 7.647, 14.22], [6.965, 6.523, 7.103], [9.419, 10.372, 9.836], [4.765, 4.62, 9.737], [1.393, 6.337, 9.961], [5.476, 10.496, 8.703], [8.178, 6.738, 9.516], [4.266, 1.364, 6.741], [8.49, 2.088, 7.11], [3.159, 6.142, 6.085], [2.283, 10.496, 5.769], [5.486, 9.969, 10.255], [9.19, 4.742, 11.032], [0.522, 3.11, 10.042], [5.179, 5.973, 10.496], [9.384, 10.019, 6.73], [2.674, 8.983, 6.283], [4.204, 9.258, 6.86], [2.622, 1.268, 6.753], [8.585, 3.684, 6.766], [8.774, 4.814, 7.947], [2.877, 6.382, 7.672], [1.44, 1.745, 9.715], [6.706, 0.15, 6.534], [2.934, 7.616, 5.401], [1.292, 8.655, 7.115], [8.72, 4.134, 15.34], [8.154, 0.487, 7.261], [1.854, 2.555, 6.175], [6.087, 8.477, 10.643], [3.179, 4.524, 9.43], [10.2, 2.899, 12.687], [4.946, 3.288, 10.675], [9.471, 7.399, 7.333], [3.739, 2.811, 11.707], [7.084, 4.106, 6.176], [7.373, 6.529, 11.924], [7.834, 0.978, 11.63], [6.325, 0.562, 11.206], [3.988, 9.954, 10.709], [10.009, 3.853, 5.92], [5.543, 4.683, 8.323], [1.491, 1.303, 14.859], [9.889, 7.224, 11.429], [8.667, 6.264, 10.987], [4.966, 7.053, 12.805], [1.025, 10.309, 15.24], [2.164, 1.002, 8.313], [5.881, 7.079, 11.475], [2.068, 5.464, 8.736], [8.492, 2.234, 10.816], [2.608, 1.838, 10.883], [4.232, 1.806, 12.889], [8.352, 6.4, 7.965], [6.032, 5.204, 6.849], [10.206, 9.215, 9.106], [9.297, 3.342, 23.954], [1.792, 10.202, 23.335], [9.663, 1.662, 21.986], [7.334, 3.515, 19.429], [9.936, 3.216, 19.948], [1.874, 0.089, 19.879], [3.234, 8.602, 23.784], [5.532, 5.87, 19.754], [2.236, 7.523, 19.424], [8.035, 3.125, 17.232], [9.876, 8.686, 25.599], [5.802, 3.758, 22.675], [1.822, 1.607, 25.26], [3.003, 1.566, 23.597], [9.386, 5.764, 16.13], [4.941, 5.713, 22.687], [5.295, 3.95, 19.202], [4.051, 3.384, 23.75], [8.609, 1.423, 23.75], [0.537, 0.055, 21.622], [7.681, 8.878, 22.062], [6.733, 4.758, 24.495], [5.976, 10.207, 22.425], [4.747, 3.26, 21.008], [9.688, 7.036, 23.713], [7.135, 7.749, 25.525], [5.859, 6.622, 24.574], [10.042, 2.536, 16.977], [9.802, 10.177, 23.459], [1.427, 3.558, 23.461], [1.903, 8.654, 25.414], [6.877, 1.998, 22.682], [4.854, 6.628, 16.511], [0.549, 6.928, 25.174], [1.646, 6.818, 23.475], [1.921, 1.768, 21.816], [8.296, 1.822, 20.322], [2.26, 5.222, 21.775], [1.815, 5.033, 25.483], [3.16, 1.756, 19.98], [2.165, 3.476, 19.943], [7.935, 7.091, 16.57], [8.841, 5.099, 20.137], [9.692, 0.238, 19.974], [8.642, 5.246, 23.715], [7.186, 1.896, 15.916], [0.907, 3.711, 21.495], [10.432, 8.594, 21.148], [1.317, 6.97, 21.188], [2.946, 5.179, 23.775], [0.434, 3.39, 25.155], [4.706, 9.079, 17.937], [8.305, 8.545, 24.12], [9.818, 1.425, 25.442], [6.238, 6.858, 21.489], [9.87, 5.056, 21.981], [7.559, 9.184, 18.307], [7.302, 10.339, 24.118], [8.466, 9.044, 20.232], [9.838, 5.216, 25.495], [8.126, 1.384, 18.336], [5.319, 8.394, 23.337], [7.366, 6.821, 23.194], [2.869, 8.244, 21.836], [3.864, 6.769, 24.835], [4.23, 0.026, 24.022], [3.081, 4.119, 12.348], [7.129, 0.251, 20.64], [8.528, 8.965, 16.486], [4.326, 0.435, 21.275], [4.766, 1.947, 18.688], [0.61, 10.275, 25.048], [3.509, 5.744, 13.56], [3.158, 2.301, 16.134], [4.551, 0.781, 16.02], [5.81, 0.792, 14.142], [6.19, 7.383, 18.227], [5.662, 8.455, 20.486], [0.84, 3.984, 18.248], [1.437, 6.743, 12.867], [2.805, 10.301, 12.294], [3.74, 4.425, 17.778], [0.786, 5.605, 16.776], [8.98, 4.945, 17.969], [6.739, 9.596, 15.779], [7.344, 4.778, 21.727], [1.188, 9.292, 13.953], [0.31, 5.73, 19.787], [7.971, 6.984, 20.073], [2.449, 7.31, 15.146], [6.112, 0.437, 17.613], [0.274, 0.575, 18.038], [10.248, 7.422, 15.06], [1.363, 7.599, 17.481], [3.661, 9.1, 19.98], [1.87, 9.691, 16.5], [4.141, 4.315, 15.246], [10.104, 8.808, 17.866], [4.219, 8.846, 15.712], [6.167, 4.41, 17.198], [2.047, 1.926, 17.95], [9.438, 2.164, 14.528]]}, "structure_after_r2SCAN": {"cell_angstrom": [10.5, 10.5, 31.0], "elements": "O O Si Si Si O O O Si O O Si O O Si O Si O Si Si O O O O O Si O Si O O O O Si O Si Si O O Si O O O O Si O O O O O O Si O O Si O O O O O O Si O Si O Si Si O O O Si Si O O O O O O O Hf O O Hf O Hf O Hf Hf O Hf O Hf Hf O O Hf O O O Hf O O O O O O Hf O O Hf O O Hf O O Hf O Hf O Hf O Hf Hf Hf O Hf O Hf O O O Hf O O O O O O O O O Hf O O Hf Y Y O Y Y O Y O Y O O O O O O O O O Y Y O Y Y O O O Y O O Y", "tags": "111000111001100110111010000111100000001000100111101011110011111010111000221111211121221112211211222122211221112111112111122122111212121122111112111111111111111111111111111111", "positions_angstrom": [[0.281, 0.696, 10.228], [8.697, 10.21, 11.282], [0.874, 7.283, 11.109], [5.177, 0.056, 7.14], [10.236, 8.836, 7.526], [8.065, 0.122, 8.839], [4.007, 9.692, 13.499], [9.649, 10.421, 15.32], [4.406, 4.988, 16.194], [1.141, 4.42, 7.919], [4.697, 5.555, 5.959], [9.678, 3.266, 10.973], [7.717, 1.313, 13.143], [2.021, 5.082, 5.555], [1.091, 3.98, 6.353], [1.611, 8.648, 11.131], [0.805, 7.611, 13.987], [6.965, 6.523, 7.103], [9.408, 10.363, 9.844], [4.759, 4.623, 9.731], [1.268, 6.278, 9.887], [5.476, 10.496, 8.703], [8.05, 6.779, 9.477], [4.266, 1.364, 6.741], [8.49, 2.088, 7.11], [3.159, 6.142, 6.085], [2.283, 10.496, 5.769], [5.356, 9.991, 10.244], [9.078, 4.78, 10.916], [0.33, 3.051, 9.793], [5.144, 5.988, 10.477], [9.384, 10.019, 6.73], [2.674, 8.983, 6.283], [4.204, 9.258, 6.86], [2.622, 1.268, 6.753], [8.585, 3.684, 6.766], [8.774, 4.814, 7.947], [2.877, 6.382, 7.672], [1.361, 1.754, 9.636], [6.706, 0.15, 6.534], [2.934, 7.616, 5.401], [1.292, 8.655, 7.115], [8.312, 4.011, 14.901], [8.154, 0.487, 7.261], [1.854, 2.555, 6.175], [5.933, 8.509, 10.661], [3.176, 4.536, 9.418], [10.224, 2.954, 12.445], [4.904, 3.303, 10.693], [9.471, 7.399, 7.333], [3.601, 2.893, 11.65], [7.084, 4.106, 6.176], [7.293, 6.576, 11.904], [7.735, 1.014, 11.559], [6.215, 0.559, 11.218], [3.842, 10.092, 10.587], [10.009, 3.853, 5.92], [5.543, 4.683, 8.323], [1.258, 1.213, 14.501], [9.765, 7.297, 11.31], [8.553, 6.304, 10.93], [4.868, 7.062, 12.796], [0.744, 10.25, 14.935], [2.164, 1.002, 8.313], [5.783, 7.102, 11.478], [2.068, 5.464, 8.736], [8.38, 2.251, 10.703], [2.499, 1.963, 10.783], [3.971, 1.891, 12.869], [8.352, 6.4, 7.965], [6.032, 5.204, 6.849], [10.206, 9.215, 9.106], [8.989, 3.296, 23.439], [1.483, 10.156, 22.82], [9.414, 1.661, 21.506], [6.966, 3.455, 18.953], [9.577, 3.221, 19.452], [1.537, 0.029, 19.369], [2.925, 8.556, 23.269], [5.144, 5.902, 19.311], [1.98, 7.402, 18.96], [7.632, 3.078, 16.816], [9.567, 8.64, 25.084], [5.508, 3.718, 22.174], [1.513, 1.561, 24.745], [2.694, 1.52, 23.082], [8.972, 5.66, 15.646], [4.637, 5.656, 22.187], [4.934, 3.961, 18.774], [3.742, 3.338, 23.235], [8.3, 1.377, 23.234], [0.239, -0.02, 21.133], [7.446, 8.853, 21.511], [6.424, 4.712, 23.98], [5.648, 10.086, 21.789], [4.412, 3.233, 20.547], [9.38, 6.99, 23.198], [6.826, 7.703, 25.01], [5.551, 6.576, 24.058], [9.705, 2.51, 16.519], [9.494, 10.131, 22.944], [1.118, 3.512, 22.946], [1.594, 8.608, 24.899], [6.681, 1.999, 21.997], [4.49, 6.585, 15.945], [0.24, 6.882, 24.659], [1.337, 6.772, 22.96], [1.615, 1.71, 21.308], [7.944, 1.786, 19.902], [1.917, 5.147, 21.256], [1.506, 4.987, 24.968], [2.8, 1.709, 19.453], [1.788, 3.423, 19.456], [7.563, 7.038, 16.042], [8.515, 5.091, 19.624], [9.364, 0.223, 19.558], [8.333, 5.2, 23.2], [6.457, 1.974, 15.719], [0.552, 3.605, 21.01], [10.152, 8.536, 20.629], [1.001, 6.893, 20.704], [2.637, 5.132, 23.26], [0.125, 3.344, 24.64], [4.472, 8.926, 17.535], [7.996, 8.499, 23.605], [9.509, 1.379, 24.927], [5.908, 6.854, 21.0], [9.597, 5.069, 21.434], [7.214, 9.065, 17.817], [6.993, 10.293, 23.603], [8.219, 8.98, 19.654], [9.53, 5.17, 24.98], [7.877, 1.34, 17.879], [5.01, 8.348, 22.822], [7.058, 6.787, 22.679], [2.516, 8.215, 21.335], [3.555, 6.723, 24.32], [3.921, -0.02, 23.507], [2.92, 4.237, 12.169], [6.778, 0.184, 20.004], [8.243, 8.891, 16.014], [3.998, 0.408, 20.723], [4.388, 1.984, 18.166], [0.301, 10.229, 24.533], [3.31, 5.807, 13.442], [3.007, 2.2, 15.752], [4.196, 0.531, 15.729], [5.598, 0.73, 13.889], [5.93, 7.219, 17.665], [5.272, 8.538, 20.218], [0.501, 3.915, 17.736], [1.199, 6.662, 12.702], [2.528, 10.363, 12.096], [3.4, 4.469, 17.384], [0.381, 5.478, 16.216], [8.581, 4.93, 17.48], [6.567, 9.673, 15.347], [7.054, 4.741, 21.228], [0.906, 9.233, 13.658], [-0.074, 5.84, 19.153], [7.586, 6.944, 19.538], [2.056, 7.286, 14.975], [5.823, 0.352, 17.295], [-0.094, 0.548, 17.62], [9.864, 7.465, 14.752], [0.875, 7.434, 17.181], [3.319, 9.031, 19.456], [1.491, 9.614, 16.228], [3.885, 4.196, 14.893], [9.685, 8.768, 17.572], [3.813, 8.815, 15.386], [5.86, 4.562, 16.85], [1.696, 1.895, 17.47], [9.436, 2.183, 14.235]]}, "run_times": ["melt and quench of 2 cells with the learned potential PET-MAD, 64 runs (174 atoms): 2,222 to 5,512 s each on 4 vCPUs (AMD EPYC, Intel Xeon).", "r²SCAN relaxation, 128 runs (174 atoms): 111 to 937 s each on 16 vCPUs (AMD EPYC, Intel Xeon).", "HSE06 single point, 4 runs (174 atoms): 446 to 554 s each on 16 vCPUs (AMD EPYC)."]}